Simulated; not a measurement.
{"formula": "K2UI2Cl4", "space_group": "C2/m", "property": "band gap", "method": {"name": "HSE06, without phonons or spin–orbit coupling", "program": "dft", "known_error": "We have no test on such magnets, and in our tests on four magnetic dioxides of actinides HSE06 missed the measured gap by 0.3 eV on average."}, "notes": ["The least direct gap is taken within one spin.", "HSE06's band edges were sought on its k-mesh, at points where the ground state's bands lie at or near their edges, and where its own levels pointed to a narrower gap. So a place that symmetry doesn't fix is usually taken from those bands, and is only rough.", "Spin–orbit coupling, which is left out, splits a partly filled f shell, and may change this gap markedly.", "Coordinates of k are in the reciprocal axes of the conventional cell.", "The remaining notes are on the crystal's structure and ground state.", "The ground state's moments on uranium are the spins alone, without the orbital moments that spin–orbit coupling brings. The real moments on uranium, and their order, may be quite different, or they may vanish.", "r²SCAN+U can choose the wrong magnetic order, or give one to a crystal that really has none."], "caution": "The crystal's structure or ground state is in some doubt; see the notes after the results.", "structure": {"cell": {"a": 13.416, "b": 7.419, "c": 8.12, "beta": 123.46}, "sites": [["K", "4i", 0.2462, 0, 0.79], ["U", "2a", 0, 0, 0], ["I", "4i", 0.2574, 0, 0.3602], ["Cl", "8j", 0.0631, 0.2463, 0.844]], "relaxed_in": "r²SCAN+U (U = 1 eV on uranium)", "starting_structure": "a calculated one from the Alexandria database"}, "values": {"band_gap_eV": 2.83, "gap_type": "indirect", "valence_top_at": "Γ", "conduction_bottom_at": "near k = (0, 0.63, 0)", "least_direct_gap_eV": 2.89, "least_direct_gap_at": "Γ", "band_gap_with_spin_orbit_eV": null, "sizes_of_the_largest_moments_within_atomic_spheres_μB": {"U": 1.87}}, "ground_state": {"method": "r²SCAN+U", "program": "dft", "energy_above_hull_meV_per_atom": 9, "band_gap_eV": 1.56, "band_gap_with_spin_orbit_eV": 1.43, "magnetic_order": "ferromagnetic", "kind_of_order_is_decided_in_this_method": false}, "notes_on_the_results": {"notes": ["Both edges belong to the majority spin.", "HSE06 with spin–orbit coupling isn't set up here for magnets. The change that the coupling makes in r²SCAN+U would leave a gap of 2.71 eV, but what it does to this partly filled shell there needn't hold in HSE06.", "The remaining notes are on the crystal's structure and ground state.", "The magnetic order is undecided, since the lowest states are too close to rank with confidence. The spins lie 7.4 Å or more apart and hardly couple, so they would be paramagnetic at all but the lowest temperatures.", "The gap depends on the order: in r²SCAN+U and on the same k-points, another state, with opposed spins and no net moment, has a gap that is 0.08 eV wider."]}, "run_times": {"this_property": ["HSE06 single point with band energies, 2 runs (9 atoms, 3×3×3 k-mesh, bands at 6 k-points, spin-polarised): 8.4 to 10 min each on 16 vCPUs (Intel Xeon).", "PBEsol+U single point, 2 runs (9 atoms, 2×2×2 k-mesh, spin-polarised): 7 to 43 s each on 4 vCPUs (AMD EPYC).", "PBEsol+U search for the lowest filling of the orbitals (9 atoms, 2×2×2 k-mesh, spin-polarised, light settings): 83 s on 4 vCPUs (AMD EPYC).", "Together these used 5.1 vCPU-hours."]}}